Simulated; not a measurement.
{"formula": "SrRuO3", "space_group": "I4/mcm", "property": "magnetic ordering temperature, exchange couplings and magnons", "method": {"name": "r²SCAN linear response, with a classical Monte Carlo", "program": "The DFT code and UppASD 6.0.2"}, "notes": ["These values belong to the calculated collinear order, which may well not be the real one, and another order would have others.", "The spins are turned slightly, with all the electrons free to relax, and the energy is mapped on E = −Σ J e·e over pairs of unit vectors, so a positive J favours parallel spins.", "The Curie–Weiss temperature is much rougher than an ordering temperature, and can have the wrong sign where couplings compete.", "A coupling's neighbours are the number of such pairs that an atom of its first site has, on average.", "An element's sites are numbered as they come in the structure.", "The remaining notes are on the crystal's structure and ground state.", "A real form can lie above another if it is made at high pressure or temperature. DFT can also misrank two forms, as r²SCAN puts rutile above anatase, and hcp Co above bcc.", "Without a U, r²SCAN can turn an insulating oxide or halide with moments into a metal.", "r²SCAN can give a metal moments that are too large, or that the real one lacks, and can choose the wrong order."], "caution": "Some of these results are doubtful; see the notes after them.", "structure": {"cell": {"a": 5.515, "c": 7.977}, "sites": [["Sr", "4b", 0, 0.5, 0.25], ["Ru", "4c", 0, 0, 0], ["O", "4a", 0, 0, 0.25], ["O", "8h", 0.2054, 0.7054, 0]], "relaxed_in": "r²SCAN", "starting_structure": "a calculated one from the Materials Project"}, "values": {"curie_temperature_K": 523, "mean_field_temperature_K": 756, "curie_weiss_temperature_K": 756, "model_keeps_the_order": true, "magnon_bandwidth_meV": 452, "spin_wave_stiffness_meV_Å2": 453, "exchange_stiffness_pJ_per_m": 6.0, "mean_spins_with_what_they_induce_μB": {"Ru": 2.01}, "chief_couplings": [{"pair": "Ru–Ru", "distance_Å": 3.9, "neighbours": 4, "J_meV": 34.5}, {"pair": "Ru–Ru", "distance_Å": 3.99, "neighbours": 2, "J_meV": 40.9}, {"pair": "Ru–Ru", "distance_Å": 5.51, "neighbours": 4, "J_meV": 1.5}, {"pair": "Ru–Ru", "distance_Å": 5.58, "neighbours": 8, "J_meV": -4.1}]}, "measured": ["Measured on SrRuO3 (perovskite, Pnma): Curie temperature 160 K (approximate).", "Measured on SrRuO3 (perovskite, Pnma): Curie temperature 165 K.", "Measured on SrRuO3 (Pnma): Curie-Weiss temperature 164 K (polycrystal, Curie-Weiss fit).", "Measured on SrRuO3 (perovskite, Pnma): Curie-Weiss temperature 161 K (magnetic susceptibility).", "Measured on SrRuO3 (Pnma): spin stiffness 94.2 meV Å² (at 10 K, by inelastic neutron scattering, on coaligned single crystals)."], "ground_state": {"method": "r²SCAN", "program": "dft", "energy_above_hull_meV_per_atom": 6, "magnetic_order": "ferromagnetic"}, "notes_on_the_results": {"notes": ["An oxide or a halide without a gap is often a false metal, whose couplings can be far from the real crystal's.", "In this calculation it is a metal. The moments on O1 (0.20 μB) and O2 (0.19 μB) count as induced, and not as spins. Induced moments are by Hirshfeld's partitioning.", "All of one atom's couplings add up to: Ru +195 meV. The model fades them out between 12 and 24 Å, and each sum is of the faded ones, though the chief couplings are given whole.", "In the model this order is stable against every small turn, so no spiral, canting or other order lies lower.", "The magnons are from linear spin-wave theory without anisotropy. Their stiffness is the geometric mean of three principal values that run from 290 to 570 meV Å². The higher magnons would be broadened by the electrons' spin flips.", "The response is on a k-mesh of 729 points, with a smearing of 0.1 eV.", "A metal's distant couplings converge slowly. In our test on 142 metals of up to 16 atoms, by the force theorem, a k-mesh 1.5 times as fine, with the couplings faded out by 36 Å, changed the mean-field temperature by a median 1%. It changed those stiffnesses and magnon speeds that we would give as values by a median 3%, and one in ten by over 14%, and it reversed the order's stability against small turns in 9 of the metals.", "The remaining notes are on the crystal's structure and ground state.", "The crystal lies 6 meV per atom above another structure of this formula, one from the Materials Project in space group Pnma.", "The Ru ions lie on a symmetry axis and, by a rough count from the net moment, may have their d level partly filled, and no run started from a Jahn–Teller distortion that alternates from ion to ion. So r²SCAN could have missed a gap that needs such a distortion, or an order of the orbitals or charges.", "The ground state leaves out spin–orbit coupling, which is strong on Ru, and can change or remove the moments, and with them the order and any gap."]}, "run_times": {"this_property": ["r²SCAN single point (10 atoms, 5×5×5 k-mesh, spin-polarised, light settings): 5 s on 4 vCPUs (AMD EPYC).", "r²SCAN single point with exchange couplings (10 atoms, 9×9×9 k-mesh, spin-polarised): 4.4 min on 4 vCPUs (Intel Xeon).", "UppASD, classical Heisenberg Monte Carlo temperature scan with the model's ground state and spin waves (2 spins and 940 couplings per cell, supercells of some thousands of spins): 5.7 min on 2 vCPUs (Intel Xeon).", "Together these used 29 vCPU-minutes."]}}